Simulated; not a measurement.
{"material": "amorphous Ga₀.₆Hf₀.₄O₁.₂₄N₀.₃₁ on GaN", "family": "amorphous insulators on GaN and silicon carbide", "design": {"channel": "GaN", "host": "Ga", "guest": "Hf", "share": 0.4, "nitrogen": 0.2}, "what": "one cell of amorphous Ga₀.₆Hf₀.₄O₁.₂₄N₀.₃₁", "formula": "Ga27Hf18N13O57", "method": "Quenched from the melt with the learned potential PET-MAD, which also gave the vibrations, and relaxed with its cell in r²SCAN (our DFT code). The gap with vibrations is from one snapshot, so its difference from the gap at rest is noisy. A gap is at Γ. It passes over one filled level for every 20 anions, and up to as many empty ones that are spread over fewer than ten atoms. The optical permittivity is from r²SCAN in VASP.", "check_against_measurements": {"summary": "Barriers for holes were compared with 18 photoemission values from three groups, mostly of simple oxides on GaN. A change of insulator within one group's values was 0.63 eV off, against 1.03 eV for predicting no change, but among the metal oxides alone it was hardly better than predicting no change. Barriers for electrons failed the same check (1.6 eV off, no better than no change), and oxynitrides, the interface's own dipole and the other properties are unchecked.", "properties": {"barrier for holes": {"bar": "missed, with an error in a change of 0.63 eV, where 0.5 was allowed and predicting no change gives 1.03", "least_change_taken_as_resolved": "0.65 eV"}}, "failed": {"barrier for electrons": "an error in a change of 1.63 eV, against a bar of 0.50 and 1.60 for predicting no change"}}, "known_limit": "Against 12 measured cases on GaN and SiC, ten of this method's conduction edges were within about 0.8 eV, as often high as low. MgO's was about 3 eV too low, and that of an oxide of Al and Ti 1.5 eV too high. So a change in the barrier for electrons between insulators was no better than predicting none.", "caveats": ["By our own rule, a cell is partly crystallised if its cations' strongest Bragg peak is over half a perfect crystal's. Glassy ones have 0.15 to 0.4 of it, and some lie between.", "The hybrid's gaps of these glasses can miss those of real films by about 2 eV either way. Silica's is 9.9 eV against a measured 8.9 (Afanas'ev and Stesmans, 2000), and MgO's barriers on GaN are 2.3 eV for holes and 0.1 for electrons, against a measured 1.2 and 2.8 (Supardan and colleagues, 2019)."], "quench_ps": 14.7, "partly_crystallised": false, "density_g_cm3": 7.083, "optical_permittivity_zz": 4.198, "gap_ev": {"r2scan": 3.056, "hse06": 3.976, "dielectric_dependent_pbe0": 4.607, "dielectric_dependent_pbe0_with_vibrations": 4.476}, "cations": {"Ga": {"anions_around": 4.259, "median_bond_angstrom": 1.901}, "Hf": {"anions_around": 6.167, "median_bond_angstrom": 2.099}}, "largest_force_left_ev_angstrom": 0.028, "structure_from_learned_potential": {"lattice_angstrom": [[11.318, 0.0, 0.0], [0.0, 11.318, 0.0], [0.0, 0.0, 11.318]], "sites_fractional": [["N", 0.5648, 0.3216, 0.0859], ["Hf", 0.8598, 0.6873, 0.384], ["Hf", 0.797, 0.197, 0.7504], ["O", 0.1334, 0.8442, 0.161], ["O", 0.9285, 0.9812, 0.0844], ["N", 0.5674, 0.4328, 0.5358], ["O", 0.7072, 0.1297, 0.1566], ["Ga", 0.5969, 0.5996, 0.1823], ["O", 0.5294, 0.502, 0.3096], ["O", 0.229, 0.0511, 0.0691], ["N", 0.3566, 0.1939, 0.2628], ["O", 0.3431, 0.9916, 0.4816], ["O", 0.3163, 0.3866, 0.0506], ["O", 0.9144, 0.865, 0.3113], ["O", 0.1549, 0.2449, 0.9661], ["Hf", 0.4179, 0.5353, 0.4601], ["Hf", 0.7487, 0.2895, 0.059], ["O", 0.2379, 0.2126, 0.4955], ["O", 0.5648, 0.8177, 0.8868], ["Hf", 0.9544, 0.3112, 0.2682], ["Ga", 0.0256, 0.0244, 0.6166], ["Ga", 0.4701, 0.4146, 0.9827], ["Hf", 0.7888, 0.1671, 0.463], ["Hf", 0.547, 0.1897, 0.2239], ["Ga", 0.6186, 0.4635, 0.7002], ["O", 0.1328, 0.2662, 0.1762], ["Ga", 0.198, 0.2112, 0.33], ["Ga", 0.901, 0.4435, 0.8336], ["Ga", 0.0677, 0.6988, 0.1296], ["O", 0.692, 0.2228, 0.8976], ["N", 0.4124, 0.6995, 0.529], ["O", 0.3669, 0.9009, 0.2445], ["O", 0.0269, 0.4208, 0.6107], ["O", 0.647, 0.8722, 0.6565], ["N", 0.7796, 0.4054, 0.7167], ["Ga", 0.3194, 0.6612, 0.9882], ["O", 0.4283, 0.195, 0.636], ["O", 0.8592, 0.7908, 0.537], ["O", 0.0853, 0.3261, 0.3888], ["Hf", 0.988, 0.7297, 0.6503], ["O", 0.7782, 0.3615, 0.2271], ["Ga", 0.7691, 0.7689, 0.0576], ["N", 0.3265, 0.8308, 0.9641], ["O", 0.9489, 0.2685, 0.8048], ["Ga", 0.3749, 0.2928, 0.762], ["N", 0.6365, 0.7688, 0.4315], ["N", 0.5592, 0.6215, 0.7291], ["O", 0.2035, 0.7715, 0.3934], ["Hf", 0.1794, 0.3753, 0.5504], ["Ga", 0.7268, 0.8819, 0.5136], ["Ga", 0.1055, 0.2132, 0.8101], ["Ga", 0.3741, 0.0395, 0.3277], ["O", 0.9008, 0.1286, 0.5964], ["O", 0.0513, 0.4537, 0.9051], ["O", 0.5408, 0.0285, 0.3146], ["Hf", 0.8197, 0.0037, 0.2246], ["O", 0.9218, 0.231, 0.0971], ["Ga", 0.5648, 0.7322, 0.5938], ["Ga", 0.2306, 0.8046, 0.8083], ["O", 0.9582, 0.6065, 0.7739], ["O", 0.2411, 0.5069, 0.4117], ["O", 0.1235, 0.0634, 0.28], ["Hf", 0.557, 0.8482, 0.2855], ["N", 0.7556, 0.5922, 0.2517], ["O", 0.0044, 0.6327, 0.4979], ["Ga", 0.546, 0.1526, 0.9398], ["Ga", 0.2813, 0.899, 0.1053], ["O", 0.7895, 0.5504, 0.4851], ["O", 0.7503, 0.004, 0.4105], ["O", 0.4745, 0.098, 0.0788], ["O", 0.0416, 0.0685, 0.9028], ["O", 0.9133, 0.6869, 0.0688], ["Hf", 0.2862, 0.8289, 0.55], ["O", 0.6234, 0.2513, 0.3868], ["Ga", 0.3886, 0.5516, 0.742], ["O", 0.3914, 0.2004, 0.898], ["Hf", 0.3199, 0.2017, 0.0683], ["O", 0.0759, 0.7887, 0.8789], ["O", 0.9937, 0.457, 0.1647], ["Hf", 0.9488, 0.9228, 0.8866], ["O", 0.0191, 0.6575, 0.2832], ["O", 0.7044, 0.8666, 0.1753], ["O", 0.8061, 0.0298, 0.8104], ["Hf", 0.0587, 0.1157, 0.0756], ["N", 0.4776, 0.4141, 0.8095], ["Ga", 0.5466, 0.2677, 0.5444], ["O", 0.1489, 0.099, 0.6918], ["N", 0.269, 0.6323, 0.8241], ["Ga", 0.8723, 0.4376, 0.5772], ["O", 0.7932, 0.8357, 0.9135], ["Ga", 0.5773, 0.6589, 0.8955], ["O", 0.9696, 0.9019, 0.7099], ["O", 0.6764, 0.6373, 0.0286], ["O", 0.68, 0.1913, 0.609], ["O", 0.8977, 0.143, 0.3162], ["O", 0.1018, 0.9419, 0.504], ["Ga", 0.2939, 0.095, 0.6038], ["Ga", 0.1041, 0.6096, 0.8753], ["Hf", 0.0869, 0.9001, 0.3315], ["Ga", 0.6785, 0.9197, 0.8143], ["O", 0.334, 0.4652, 0.6064], ["Ga", 0.8524, 0.5372, 0.1212], ["O", 0.8173, 0.4418, 0.986], ["N", 0.33, 0.91, 0.7169], ["Hf", 0.6922, 0.4449, 0.3724], ["O", 0.1599, 0.7455, 0.6444], ["O", 0.8457, 0.3394, 0.4396], ["O", 0.4932, 0.7176, 0.1966], ["Hf", 0.1357, 0.4142, 0.0551], ["Ga", 0.4318, 0.9118, 0.8524], ["O", 0.2158, 0.3125, 0.7278], ["N", 0.1727, 0.6019, 0.0488], ["Ga", 0.133, 0.625, 0.3966], ["O", 0.5515, 0.0275, 0.8385], ["O", 0.4648, 0.5813, 0.998]]}, "structure_after_r2scan": {"lattice_angstrom": [[11.146, 0.14, 0.088], [0.14, 11.717, 0.118], [0.088, 0.118, 11.114]], "sites_fractional": [["N", 0.5666, 0.328, 0.0976], ["Hf", 0.8462, 0.6879, 0.3923], ["Hf", 0.8025, 0.1974, 0.7532], ["O", 0.129, 0.8396, 0.1605], ["O", 0.9278, 0.9886, 0.0894], ["N", 0.5646, 0.4339, 0.5325], ["O", 0.712, 0.1346, 0.1514], ["Ga", 0.5886, 0.5994, 0.171], ["O", 0.522, 0.5086, 0.3061], ["O", 0.2329, 0.0478, 0.0648], ["N", 0.358, 0.1862, 0.2615], ["O", 0.3545, 0.9972, 0.4871], ["O", 0.3159, 0.3793, 0.0506], ["O", 0.9125, 0.871, 0.3183], ["O", 0.1562, 0.2419, 0.965], ["Hf", 0.4128, 0.5425, 0.4572], ["Hf", 0.7499, 0.2937, 0.0552], ["O", 0.2441, 0.2204, 0.4914], ["O", 0.5701, 0.809, 0.8879], ["Hf", 0.9513, 0.3095, 0.2687], ["Ga", 0.0365, 0.027, 0.6183], ["Ga", 0.4707, 0.4115, 0.9871], ["Hf", 0.7921, 0.169, 0.4659], ["Hf", 0.5503, 0.192, 0.2217], ["Ga", 0.6175, 0.463, 0.6984], ["O", 0.1337, 0.2617, 0.1757], ["Ga", 0.197, 0.207, 0.3292], ["Ga", 0.9047, 0.4441, 0.8304], ["Ga", 0.0651, 0.6964, 0.1358], ["O", 0.6865, 0.2218, 0.8975], ["N", 0.4162, 0.7055, 0.5129], ["O", 0.3618, 0.9018, 0.2511], ["O", 0.0257, 0.4238, 0.6107], ["O", 0.6404, 0.8684, 0.6567], ["N", 0.7798, 0.4058, 0.7181], ["Ga", 0.3184, 0.657, 0.9971], ["O", 0.4325, 0.2006, 0.637], ["O", 0.8553, 0.7903, 0.5484], ["O", 0.0841, 0.3244, 0.3891], ["Hf", 0.9862, 0.7341, 0.6616], ["O", 0.7759, 0.3614, 0.2251], ["Ga", 0.7682, 0.7664, 0.0545], ["N", 0.3251, 0.8207, 0.9696], ["O", 0.9511, 0.2703, 0.8069], ["Ga", 0.3757, 0.2989, 0.761], ["N", 0.6512, 0.7705, 0.4275], ["N", 0.556, 0.6187, 0.7257], ["O", 0.1945, 0.7708, 0.3952], ["Hf", 0.179, 0.3793, 0.5461], ["Ga", 0.7269, 0.8859, 0.5153], ["Ga", 0.1089, 0.2107, 0.8089], ["Ga", 0.3829, 0.0377, 0.3264], ["O", 0.9104, 0.1326, 0.5983], ["O", 0.0576, 0.4501, 0.9023], ["O", 0.5506, 0.019, 0.3028], ["Hf", 0.8099, 0.0036, 0.229], ["O", 0.9245, 0.2372, 0.092], ["Ga", 0.5652, 0.7315, 0.5903], ["Ga", 0.2303, 0.794, 0.8082], ["O", 0.9567, 0.6075, 0.7836], ["O", 0.2353, 0.5131, 0.4104], ["O", 0.1197, 0.0637, 0.2765], ["Hf", 0.5546, 0.8433, 0.2828], ["N", 0.748, 0.5896, 0.2491], ["O", 0.9966, 0.636, 0.511], ["Ga", 0.5477, 0.1402, 0.9276], ["Ga", 0.2784, 0.8971, 0.1065], ["O", 0.785, 0.547, 0.4822], ["O", 0.7516, 0.0115, 0.4224], ["O", 0.4814, 0.1036, 0.0756], ["O", 0.042, 0.071, 0.9011], ["O", 0.913, 0.6836, 0.0681], ["Hf", 0.2866, 0.8356, 0.5474], ["O", 0.6211, 0.2467, 0.3876], ["Ga", 0.3862, 0.5506, 0.7439], ["O", 0.3953, 0.2025, 0.8936], ["Hf", 0.3188, 0.1965, 0.0652], ["O", 0.0704, 0.7877, 0.877], ["O", 0.9914, 0.4536, 0.167], ["Hf", 0.9519, 0.9292, 0.8883], ["O", 0.0071, 0.6555, 0.2885], ["O", 0.7058, 0.866, 0.1717], ["O", 0.8024, 0.032, 0.8104], ["Hf", 0.0567, 0.1161, 0.0783], ["N", 0.4755, 0.4157, 0.8108], ["Ga", 0.5488, 0.274, 0.5432], ["O", 0.1618, 0.0976, 0.6928], ["N", 0.2679, 0.6295, 0.8308], ["Ga", 0.8695, 0.4362, 0.5742], ["O", 0.799, 0.8396, 0.9119], ["Ga", 0.5785, 0.655, 0.8915], ["O", 0.9743, 0.9088, 0.7088], ["O", 0.6819, 0.6383, 0.0216], ["O", 0.6835, 0.2014, 0.6154], ["O", 0.8932, 0.1449, 0.312], ["O", 0.1154, 0.9495, 0.5017], ["Ga", 0.3022, 0.1078, 0.5959], ["Ga", 0.1009, 0.6064, 0.8832], ["Hf", 0.085, 0.9032, 0.3296], ["Ga", 0.6805, 0.9161, 0.8124], ["O", 0.3288, 0.4731, 0.6085], ["Ga", 0.8507, 0.5378, 0.1188], ["O", 0.8168, 0.4433, 0.9839], ["N", 0.3365, 0.8878, 0.7171], ["Hf", 0.6886, 0.4473, 0.366], ["O", 0.1596, 0.7486, 0.6427], ["O", 0.8425, 0.3391, 0.4393], ["O", 0.4928, 0.7232, 0.1892], ["Hf", 0.1351, 0.4096, 0.0562], ["Ga", 0.4325, 0.8962, 0.8539], ["O", 0.2153, 0.3106, 0.7227], ["N", 0.1693, 0.5961, 0.0556], ["Ga", 0.1243, 0.6312, 0.4043], ["O", 0.5466, 0.0143, 0.8382], ["O", 0.4693, 0.5748, 0.0065]]}, "run_times": ["r²SCAN and HSE06 on the channel's crystal in our DFT code (4 atoms): 11 s on 16 vCPUs (Intel Xeon).", "melt, quench and vibrations of the glass with PET-MAD, 6 runs (115 atoms): 1,397 to 2,280 s each on 4 vCPUs (AMD EPYC, Intel Xeon).", "r²SCAN relaxation of the glass in our DFT code, 6 runs (115 atoms): 350 to 626 s each on 16 vCPUs (Intel Xeon).", "levels of the glass in our DFT code, once with HSE06 and twice with dielectric-dependent PBE0, 6 runs (115 atoms): 727 to 950 s each on 16 vCPUs (Intel Xeon).", "melt and quench of the insulator on the channel with PET-MAD, 10 runs (296 atoms): 914 to 2,823 s each on 16 vCPUs (AMD EPYC, Intel Xeon).", "r²SCAN relaxation of the stack in our DFT code, 10 runs (386 atoms): 538 to 1,418 s each on 16 vCPUs (Intel Xeon)."]}